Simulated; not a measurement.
{"formula": "SrCaZnP2", "space_group": "Cmc2_1", "property": "point defect", "of": {"defect": "La on Sr's site"}, "method": {"name": "r²SCAN supercell at one k-point, searched from several starting structures in PBEsol, corrected for its size, and set against HSE06's band edges", "program": "VASP 6.6.1, with our DFT code for the band edges and the permittivity, and pydefect 0.10.1 for the correction"}, "notes": ["Charges from +1 to −1 were calculated, in a supercell of 50 atoms whose images lie 11.0 Å apart. There, at one mean-value k-point, away from Γ, VASP relaxed ten defect structures with PBEsol, and then, with r²SCAN, the best at each charge that the defect held. A relaxation stops, often at its first step in the second functional, once it is predicted to gain under 4 meV more in the first or 8 meV in the second, and that gain is counted. One that runs out of steps may have up to 50 meV left. The size correction (after Kumagai and Oba) uses a static permittivity of 15.1 to 17.3 by axis.", "Only the nearest neighbours are listed, so longer bonds may be left out."], "caution": "Some of these results are doubtful; see the notes after them.", "values": {"host_band_gap_eV": 1.0, "stable_charges": [1, 0], "transition_levels": [{"charges": "+1/0", "above_valence_band_eV": 0.97, "below_conduction_band_eV": 0.03, "kind": "shallow donor"}], "formation_energy_with_fermi_level_at_valence_band_top_eV": {"+1": -0.3, "0": 0.68}, "formation_energy_with_fermi_level_in_mid_gap_eV": 0.2, "growth_for_these_energies": {"favours_the_defect": "most", "chemical_potentials_from_elements_at_0_K_eV": {"La": -2.42, "Sr": -1.5}, "in_equilibrium_with": ["the phases into which the crystal would decompose, in its place", "solid Sr₂ZnP₂ from Alexandria", "solid LaP from the Materials Project", "solid Sr₄Zn₅₁ from the Materials Project", "solid SrZn₂P₂ from the Materials Project"]}}, "structure": {"cell": {"a": 4.075, "b": 16.369, "c": 7.348}, "sites": [["Sr", "4a", 0, 0.0315, 0], ["Ca", "4a", 0, 0.2065, 0.33], ["Zn", "4a", 0, 0.3789, 0.1061], ["P", "4a", 0, 0.171, 0.7285], ["P", "4a", 0, 0.4235, 0.7988]], "relaxed_in": "r²SCAN", "starting_structure": "a calculated one, made by putting other elements into a structure from the Materials Project or the Crystallography Open Database and relaxing it with the learned potential PET-OMat"}, "ground_state": {"method": "r²SCAN", "program": "our DFT code", "energy_above_hull_meV_per_atom": 62, "magnetic_order": "none"}, "notes_on_the_results": {"notes": ["Aligned by the mean electrostatic potential, HSE06's valence-band top lies 0.29 eV below r²SCAN's, and its conduction-band bottom 0.11 eV above r²SCAN's, whose gap is 0.60 eV with the supercell's settings. Unless it is said below, a deep level stays put while those edges move, so its depth changes by that edge's shift.", "The level (+1/0) is shallow: no deeper state of its electron was found by a search that began in PBEsol, and a hydrogen-like model with a calculated band mass of 0.54 free-electron masses binds it by roughly 0.029 eV.", "At a charge of +1, it has 5 P at 2.94 to 3.02 Å and 2 Zn at 3.28 Å, where Sr had 5 P at 3.03 to 3.08 Å and 2 Zn at 3.32 Å.", "These energies put the crystal 29 meV per atom above its competing phases of other formulas, which is within the functional's error, so it is taken as level with them, which narrows the chemical potentials' range or fixes them.", "Where La has a partly filled d or f shell, its levels are less sure, since r²SCAN misplaces such a shell. At a charge of −1 the extra electrons spread widely from each of the search's usual starting structures that settled in PBEsol, whose conduction band lies too low. So four distorted starting structures were relaxed again at a k-point where that band lies 0.29 eV higher. None gave a settled structure with those electrons localised in the gap. A DX centre isn't ruled out.", "With the Fermi level less than 0.30 eV above the valence-band top its energy is below zero, so it would form until it had pushed the Fermi level back.", "The remaining notes are on the crystal's structure and ground state.", "The crystal lies 62 meV per atom above another structure of this formula, one from OQMD in space group Cmc2_1 too but with its atoms arranged differently.", "At its size, the gap in r²SCAN is typically 20 to 40% too narrow, by our tests, and can be under half the real one."], "on_the_method": {"known_error": "Twenty donors' levels were 0.15 eV from measured ones on average, but the seven deeper than 0.1 eV were 0.4 off and the worst 1.4; formation energies were 0.5 eV off for Schottky and Frenkel pairs, nearly all in halides, and a like calculation of neutral oxygen vacancies was 0.8 eV off."}}, "run_times": {"this_property": ["Our DFT code, r²SCAN single point (10 atoms, 48 k-points): 10 s on 4 vCPUs (AMD EPYC).", "Our DFT code, HSE06 single point with band energies (10 atoms, 80 k-points, bands at 2 k-points): 1.7 min on 16 vCPUs (AMD EPYC).", "Our DFT code, r²SCAN single point with band energies (10 atoms, 80 k-points, bands at 4 k-points): 14 s on 4 vCPUs (AMD EPYC).", "Our DFT code, r²SCAN DFPT Γ-point phonons, permittivity and Born charges with their ground state (10 atoms, 120 k-points, 630-point k-mesh for the density and further k-points of its own for the field's response): 1.8 min on 16 vCPUs (AMD EPYC).", "pydefect, finite-size charge corrections, 9 runs: 2 to 3 s each on 4 vCPUs (AMD EPYC), summing to 21 s.", "Its runs, timed or not, include those on the perfect crystal, and any on an element, but not those behind its hull of competing phases."]}}